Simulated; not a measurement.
{"formula": "CaCu2Al10", "space_group": "Fmmm", "property": "Bader charges", "method": {"name": "r²SCAN, with Bader's analysis of the density", "program": "our DFT code", "known_error": "In our tests on over 100 crystals, our DFT code's and VASP's mean charges of an element differed by 0.01 e in the median, and by about 0.3 e at most, in perchlorates, where our DFT code's match a calculation with all the electrons."}, "notes": ["Sites are numbered by element in the order of the structure's list, and are given only where an element's atoms differ by 0.05 e or more.", "A Bader charge is not an oxidation state: in a salt it's usually smaller, and in an alloy it also counts how the atoms share the space.", "Our own script averages the atoms' charges, and gives any maximum of the density on a bond between two like atoms of a non-metal or metalloid to those atoms.", "Electrons between the atoms, as in an electride, count as an atom's unless the density has a maximum there."], "values": {"mean_charges_e": {"Ca": 1.32, "Cu": -1.36, "Al": 0.14}, "charges_of_unlike_sites_e": {"Al1": -0.12, "Al2": 0.06, "Al3": 0.35}, "mean_basin_volumes_Å3": {"Ca": 14.0, "Cu": 18.8, "Al": 16.3}}, "structure": {"cell": {"a": 5.128, "b": 12.428, "c": 13.484}, "sites": [["Ca", "4a", 0, 0, 0], ["Cu", "8d", 0.25, 0, 0.25], ["Al", "8e", 0.25, 0.25, 0], ["Al", "16m", 0, 0.1086, 0.3806], ["Al", "16m", 0, 0.1722, 0.18]], "relaxed_in": "r²SCAN", "starting_structure": "a calculated one from the Alexandria database"}, "ground_state": {"method": "r²SCAN", "program": "our DFT code", "energy_above_hull_meV_per_atom": 54, "magnetic_order": "none"}, "run_times": {"this_property": ["Our DFT code, r²SCAN single point with Bader charges (13 atoms, 500 k-points): 14 s on 16 vCPUs (AMD EPYC)."]}}